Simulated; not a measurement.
{"formula": "Cs4Pm3HoS8", "space_group": "R-3m", "property": "band gap", "method": {"name": "HSE06, without phonons or spin–orbit coupling", "program": "our DFT code", "known_error": "In our tests on six semiconductors with 4f electrons in the core, HSE06's gap was narrower than the measured one, mostly an edge of absorption, by 0.35 eV on average and by up to 0.6."}, "notes": ["Whether the gap is direct is left open, since the calculated cell is nearly 4 copies of a smaller one, whose bands it folds together.", "Real 4f levels can lie within the gap, and absorb light below it.", "The remaining notes are on the crystal's structure and ground state.", "Pm and Ho are calculated as trivalent, with their 4f electrons held in the core, so those moments and levels are left out. Their PAW files are pslibrary's, regenerated with an added f projector that was set by agreement with VASP."], "values": {"band_gap_eV": 2.97, "gap_type": null, "least_direct_gap_eV": null}, "structure": {"cell": {"a": 8.278, "c": 24.13}, "sites": [["Cs", "3a", 0, 0, 0], ["Cs", "9e", 0.5, 0, 0], ["Pm", "9d", 0.5, 0, 0.5], ["Ho", "3b", 0, 0, 0.5], ["S", "6c", 0, 0, 0.2294], ["S", "18h", 0.1629, 0.8371, 0.5618]], "relaxed_in": "r²SCAN+rVV10", "starting_structure": "a calculated one from the Alexandria database"}, "ground_state": {"method": "r²SCAN+rVV10", "program": "our DFT code", "energy_above_hull_meV_per_atom": 6, "band_gap_eV": 2.38, "magnetic_order_without_4f_moments": "none"}, "run_times": {"this_property": ["Our DFT code, HSE06 single point with band energies (16 atoms, 25 k-points, bands at 3 k-points): 3.0 min on 16 vCPUs (Intel Xeon)."]}}